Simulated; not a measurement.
{"formula": "Na2LiAsSe4", "space_group": "I-4", "property": "orbital make-up of the electronic states", "method": {"name": "r²SCAN+rVV10, with Löwdin's projections of the states", "program": "our DFT code", "known_error": "In our tests on 61 crystals, our DFT code and VASP agreed within 0.05 eV on a centre and 1 point on a share nine times in ten, but another choice of orbitals often changes a share by 10 to 60% of itself, and typically moves a centre by 0.1 eV, or by 0.3 for an early metal's d and 0.7 for a metal's p."}, "notes": ["Our DFT code projects the states on free atoms' orbitals, made orthogonal by Löwdin's method, and our own script averages over energy, so counts and shares are approximate.", "A shell's centre is the mean energy of the middle 80% of its filled states, over all its element's atoms, and its marks are the means around their 10% and 90% points. Its count includes its share of the bonds, so a formally empty shell has one too.", "Energies are from the valence-band top, and states are counted down to −17 eV. A shell may have gaps between its marks, so its centre is a mean and needn't be a level. Weight in a distant band can pull a mark far out, and the centre too.", "The shares of the highest filled and the lowest empty state are means over any states that are degenerate with them. Those within 0.3 eV can differ, since a flatter band nearby can outweigh that state.", "The rest of the states lies in shells that aren't named, such as most elements' outer s, or in no orbital, as between the atoms. Most metals' empty p shells aren't projected on, so their neighbours' counts and shares take in part of that weight.", "These states are calculated without spin–orbit coupling, which would split Se 4p.", "The remaining notes are on the crystal's structure and ground state.", "The gap in r²SCAN+rVV10 is typically 20 to 30% too narrow, by our tests."], "values": {"filled_shells": {"As 4s": {"electrons_per_atom": 1.5, "centre_eV": -12.29, "lower_mark_eV": -14.8, "upper_mark_eV": -8.9}, "As 4p": {"electrons_per_atom": 2.9, "centre_eV": null, "lower_mark_eV": null, "upper_mark_eV": -3.4}, "Se 4p": {"electrons_per_atom": 4.7, "centre_eV": -1.8, "lower_mark_eV": -4.6, "upper_mark_eV": -0.5}}, "shares_within_0.3_eV_of_the_valence_band_top_percent": {"Se 4p": 98, "the rest": 1}, "shares_within_0.3_eV_of_the_conduction_band_bottom_percent": {"Se 4p": 70, "As 4s": 23, "As 4p": 1, "the rest": 7}, "shares_of_the_highest_filled_state_percent": {"Se 4p": 99, "the rest": 1}, "shares_of_the_lowest_empty_state_percent": {"Se 4p": 71, "As 4s": 23, "the rest": 6}}, "structure": {"cell": {"a": 7.178, "c": 7.801}, "sites": [["Na", "2a", 0, 0, 0], ["Na", "2c", 0, 0.5, 0.25], ["Li", "2b", 0, 0, 0.5], ["As", "2d", 0, 0.5, 0.75], ["Se", "8g", 0.1715, 0.2925, 0.5838]], "relaxed_in": "r²SCAN+rVV10", "starting_structure": "a calculated one from the Alexandria database"}, "ground_state": {"method": "r²SCAN+rVV10", "program": "our DFT code", "energy_above_hull_meV_per_atom": 27, "magnetic_order": "none"}, "notes_on_the_results": {"notes": ["Part of As 4p lies far down, among the s bands, which pull its lower mark down to −12.4 eV, and can pull its centre too, which comes out at −5.77 eV, so neither is given as a value."]}, "run_times": {"this_property": ["Our DFT code, r²SCAN+rVV10 single point with density of states (8 atoms, 5×5×5 k-mesh, 11×11×11 k-mesh for the density of states): 33 s on 16 vCPUs (Intel Xeon)."]}}